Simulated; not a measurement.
{"formula": "Cs2ThBr4Cl2", "space_group": "C2/m", "property": "electric field gradients and quadrupole couplings", "method": {"name": "r²SCAN+rVV10", "program": "dft", "known_error": "In our tests on 74 crystals, 83 quadrupole couplings of various elements lay typically 10% from the measured ones, and within 25% four times in five, though small ones can be far off."}, "notes": ["The gradients are for atoms at rest. Vzz is the tensor's principal value of largest size. A coupling is the size of eQVzz/h, for the isotope's tabulated quadrupole moment Q (Stone, IAEA, INDC(NDS)-0833, 2021).", "Spin–orbit coupling is left out, which can move the gradients at and beside Th. In our tests it moved some heavy elements' by next to nothing, and Bi's in Bi₂Se₃ by over half.", "We haven't compared a gradient at Th with measurement, so the known error doesn't cover it.", "The remaining notes are on the crystal's structure and ground state.", "The gap of a halide in r²SCAN+rVV10 is typically 25 to 35% too narrow, by our tests."], "structure": {"cell": {"a": 13.27, "b": 7.882, "c": 6.212, "beta": 91.88}, "sites": [["Cs", "4i", 0.3314, 0, 0.7382], ["Th", "2a", 0, 0, 0], ["Br", "8j", 0.0906, 0.2596, 0.7546], ["Cl", "4i", 0.1666, 0, 0.2516]], "relaxed_in": "r²SCAN+rVV10", "starting_structure": "a calculated one from the Alexandria database"}, "values": {"sites": {"Cs": {"Vzz_1e21_V_per_m2": -1.48, "asymmetry": 0.63, "isotope": "133Cs", "quadrupole_coupling_size_MHz": 0.123, "highest_NQR_line_MHz": 0.025}, "Th": {"Vzz_1e21_V_per_m2": -15.0, "asymmetry": 0.41, "isotope": "229Th", "quadrupole_coupling_size_MHz": 1126, "highest_NQR_line_MHz": 328}, "Br": {"Vzz_1e21_V_per_m2": 6.19, "asymmetry": 0.58, "isotope": "79Br", "quadrupole_coupling_size_MHz": 46.2, "highest_NQR_line_MHz": 24.4}, "Cl": {"Vzz_1e21_V_per_m2": 2.12, "asymmetry": 0.68, "Vzz_axis": "towards a neighbouring Th", "isotope": "35Cl", "quadrupole_coupling_size_MHz": 4.2, "highest_NQR_line_MHz": 2.25}}}, "ground_state": {"method": "r²SCAN+rVV10", "program": "dft", "energy_above_hull_meV_per_atom": 6, "magnetic_order": "none"}, "notes_on_the_results": {"notes": ["By Löwdin's projections, Cl's p orbital along the axis of Vzz holds 1.74 electrons, and the two across it 1.83 each on average. These counts move charge from anions to cations, so they compare only between sites with like neighbours, and to about 0.03 electron. In our tests an imbalance of under 0.2 electron followed the gradient poorly."]}, "run_times": {"this_property": ["r²SCAN+rVV10 single point with electric field gradients (9 atoms, 120 k-points): 33 s on 4 vCPUs (Intel Xeon).", "r²SCAN+rVV10 single point (9 atoms, 120 k-points): 42 s on 4 vCPUs (Intel Xeon).", "Together these used 5.0 vCPU-minutes."]}}